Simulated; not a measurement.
{"material": "amorphous SiO₂/largely crystalline HfO₂ with an oxide layer of 75% Tl and 25% La", "family": "dipole layers between amorphous silica and largely crystalline hafnia", "design": {"dopant": "Tl", "codopant": "La", "share": 25}, "added_cations_1e14_per_cm2": {"La": 1.81, "Tl": 5.44}, "method": "Learned potentials made this structure. NEP89 quenched the two films, and PET-MAD relaxed them, and then, with every mass set to 25 u, melted the middle of the stack at 5000 K, held it at 3200 K for 4.5 ps, cooled it to 1400 K in 9 ps and then to 100 K, and relaxed it. r²SCAN at 500 eV (PAW, Γ point, dipole correction) then relaxed it for up to 12 steps, towards 0.12 eV/Å. Atoms tagged 0 stayed where the potentials put them, and those tagged 2 moved as one body. The undoped stacks' and crystalline oxides' values were calculated beforehand in the DFT code, with the same PAW files. A threshold shift is the vacuum step of a blank, which is the same stack with a layer of HfO₂, less this stack's.", "check_against_measurements": "This method missed its check: for six elements, differences between mean shifts were 0.32 V off, where 0.25 was allowed and predicting no change gives 0.44. That supports a large change's direction, and not its size. The other quantities are unchecked. No measured shift was compared for Tl.", "limits": "There is no silicon channel, gate metal or fixed charge, and the layer was put at the interface by hand. The potentials have no explicit long-range electrostatics. PET-MAD's energies favour large dipoles more than r²SCAN's do, so it probably exaggerates differences between layers. The slab's free faces can set its gap. The melt's height is fixed by an assumed volume for each oxide, which the added thickness mostly repeats.", "note": "This is one small glass. Its step scatters from glass to glass by 0.6 to 1.2 V, depending on the layer, so only the mean of many is a prediction. A state's shares are as the DFT code divides it among the atoms, and another division would give other shares.", "zero_of_the_shifts": "The blank only adds HfO₂ to HfO₂, which should shift nothing, yet its vacuum step lies 0.26 ± 0.05 V from that of the stack with no layer, for an unknown cause. So the zero of these shifts is unsure by about that much, and those from the blank were mostly more negative than the measured ones.", "threshold_shift_of_all_cells_V": {"mean": -1.09, "standard_error": 0.087, "cells": 125, "mean_from_the_stack_with_no_layer": -0.82}, "r2SCAN": {"vacuum_step_hafnia_less_silica_eV": -0.486, "slab_gap_eV": 3.177, "highest_filled_state_shares": {"Si": 0.0, "O": 0.63, "Hf": 0.05, "Tl": 0.32, "La": 0.0}, "lowest_empty_state_shares": {"Si": 0.01, "O": 0.3, "Hf": 0.01, "Tl": 0.66, "La": 0.02}, "threshold_shift_V": -0.886, "largest_force_left_eV_per_angstrom": 0.116, "dopants": {"La": {"effective_coordination_number": 5.61, "oxygen_bond_angstrom": 2.429, "share_of_its_oxygens_on_Si": 0.4, "share_of_its_oxygens_on_Hf": 0.6}, "Tl": {"effective_coordination_number": 3.71, "oxygen_bond_angstrom": 2.659, "share_of_its_oxygens_on_Si": 0.5, "share_of_its_oxygens_on_Hf": 0.54}}, "Si_O_Si_bridges": 47, "oxygens_on_one_Si": 4, "O_O_bonds": 0}, "structure_from_the_learned_potentials": {"cell_angstrom": [10.5, 10.5, 29.0], "elements": "Si Si Si O Si O Si O O O O Si Si Si Si O O Si O Si Si O O Si O Si O O Si O O Si O Si O Si Si O Si Si Si O O O O O O O O Si O O O O Si O O O O O O O O O O O O O O O O O O Hf Hf O O O O O O O O O Hf O O O O O O O O Hf O O O Hf O Hf O O Hf O Hf Hf Hf O O O Hf O O Hf Hf O O Hf O O Hf Hf O O O Hf Hf O O Hf Hf O Hf O O O O Hf Hf O O Hf O O O Tl O O Tl O O Tl O La Tl Tl La Tl", "tags": "10111100011101110101110110100110100001000111000001010100100100000101011121111211211122212221211122121122112222222211222211212111121121211212122111111111111111", "positions_angstrom": [[3.11, 7.155, 11.402], [4.583, 10.281, 6.178], [5.83, 6.042, 11.082], [9.178, 10.004, 12.076], [10.27, 8.839, 11.826], [8.496, 3.739, 10.081], [7.96, 3.932, 8.563], [3.571, 0.845, 5.42], [2.392, 4.998, 7.682], [3.016, 9.527, 13.975], [6.029, 6.925, 9.723], [8.812, 6.128, 12.249], [2.43, 1.911, 5.937], [5.479, 1.153, 12.61], [4.618, 3.212, 10.468], [2.714, 0.971, 9.844], [4.439, 0.126, 7.78], [2.008, 2.004, 10.948], [9.932, 1.533, 7.436], [9.607, 3.388, 11.216], [8.405, 0.771, 11.489], [4.675, 6.814, 11.902], [4.771, 2.489, 8.958], [2.739, 9.983, 12.415], [5.256, 4.665, 10.467], [3.667, 1.329, 8.582], [3.033, 6.559, 9.862], [2.744, 3.464, 5.508], [8.448, 7.494, 6.734], [9.762, 7.496, 12.585], [4.357, 0.106, 12.138], [3.612, 7.319, 6.465], [3.066, 8.794, 11.25], [7.721, 10.218, 5.996], [0.664, 5.128, 5.816], [2.115, 6.365, 8.513], [6.062, 6.389, 8.203], [8.92, 2.184, 12.11], [2.249, 4.91, 6.057], [8.604, 1.15, 8.29], [9.87, 1.815, 5.832], [3.054, 3.258, 10.915], [10.498, 8.587, 10.245], [8.893, 6.539, 10.484], [9.361, 3.34, 5.495], [0.924, 1.578, 5.367], [7.606, 2.42, 8.105], [9.434, 7.773, 8.012], [8.337, 8.736, 5.694], [9.92, 7.255, 9.479], [4.711, 6.505, 7.343], [5.431, 2.479, 11.645], [7.852, 10.403, 7.609], [6.895, 0.499, 12.016], [9.651, 4.77, 6.238], [9.295, 4.494, 7.811], [0.63, 6.26, 9.099], [6.132, 10.405, 5.651], [3.072, 6.178, 5.408], [2.023, 1.037, 12.243], [4.128, 8.732, 5.878], [7.008, 7.414, 7.428], [8.808, 6.131, 5.904], [6.715, 4.896, 8.193], [2.352, 7.602, 7.474], [5.429, 1.53, 14.151], [8.712, 0.802, 5.253], [1.076, 9.301, 12.629], [2.51, 1.845, 7.564], [8.692, 0.808, 9.875], [7.122, 5.874, 12.011], [0.543, 2.722, 10.731], [8.725, 1.643, 23.674], [3.488, 7.035, 19.508], [8.605, 10.333, 19.535], [9.904, 8.342, 15.461], [2.142, 8.875, 19.445], [8.694, 3.393, 21.719], [5.313, 9.32, 15.82], [1.766, 3.742, 18.524], [1.04, 8.629, 23.747], [4.611, 8.659, 20.179], [7.416, 5.232, 19.419], [7.257, 7.417, 16.58], [4.849, 5.131, 22.204], [8.728, 8.635, 23.683], [8.692, 10.382, 21.727], [7.312, 0.029, 17.804], [5.969, 3.384, 21.907], [3.479, 1.635, 23.686], [8.698, 6.893, 21.718], [4.7, 1.61, 20.127], [0.724, 6.887, 21.918], [3.441, 3.236, 19.487], [4.473, 2.806, 17.873], [9.934, 5.155, 20.001], [3.48, 8.626, 23.674], [7.438, 6.884, 23.3], [2.219, 1.4, 19.425], [10.105, 5.139, 22.205], [0.11, 5.478, 16.126], [4.699, 7.291, 17.999], [7.433, 3.388, 23.3], [3.446, 6.864, 21.726], [8.455, 6.906, 19.658], [3.479, 10.329, 19.695], [10.105, 8.634, 22.217], [3.439, 10.388, 21.729], [3.44, 3.375, 21.72], [3.478, 5.122, 23.68], [10.105, 1.636, 22.212], [1.038, 1.637, 23.742], [1.035, 5.137, 23.738], [7.436, 10.386, 23.308], [6.045, 8.719, 17.548], [9.79, 3.362, 17.97], [0.717, 3.386, 21.921], [2.19, 10.382, 23.317], [6.289, 8.632, 23.731], [0.718, 10.384, 21.934], [8.398, 3.38, 19.506], [0.385, 5.162, 18.139], [6.284, 5.135, 23.729], [1.89, 8.936, 16.591], [8.725, 5.143, 23.671], [8.955, 6.715, 15.798], [6.043, 1.546, 18.452], [4.628, 10.429, 18.05], [9.878, 1.639, 20.012], [2.188, 6.878, 23.311], [0.7, 8.525, 18.113], [1.769, 6.599, 18.475], [4.848, 1.636, 22.21], [7.359, 8.537, 19.34], [6.286, 1.641, 23.733], [7.379, 1.541, 19.955], [10.156, 10.372, 18.083], [4.856, 8.63, 22.207], [0.646, 1.827, 18.255], [5.964, 10.385, 21.923], [9.872, 8.637, 20.063], [2.189, 3.382, 23.308], [5.97, 6.881, 21.909], [4.176, 5.12, 19.925], [2.166, 6.632, 12.56], [6.267, 8.49, 13.889], [7.19, 3.038, 17.901], [1.399, 1.554, 16.457], [6.334, 3.914, 14.15], [9.719, 4.709, 12.127], [9.657, 6.985, 17.978], [8.972, 0.181, 15.705], [8.541, 5.997, 13.987], [3.462, 0.245, 15.875], [5.52, 9.465, 10.083], [5.784, 5.02, 17.299], [1.467, 7.749, 14.483], [0.461, 3.248, 14.776]]}, "structure_after_r2SCAN": {"cell_angstrom": [10.5, 10.5, 29.0], "elements": "Si Si Si O Si O Si O O O O Si Si Si Si O O Si O Si Si O O Si O Si O O Si O O Si O Si O Si Si O Si Si Si O O O O O O O O Si O O O O Si O O O O O O O O O O O O O O O O O O Hf Hf O O O O O O O O O Hf O O O O O O O O Hf O O O Hf O Hf O O Hf O Hf Hf Hf O O O Hf O O Hf Hf O O Hf O O Hf Hf O O O Hf Hf O O Hf Hf O Hf O O O O Hf Hf O O Hf O O O Tl O O Tl O O Tl O La Tl Tl La Tl", "tags": "10111100011101110101110110100110100001000111000001010100100100000101011121111211211122212221211122121122112222222211222211212111121121211212122111111111111111", "positions_angstrom": [[3.194, 7.146, 11.329], [4.583, 10.281, 6.178], [5.87, 6.011, 11.073], [9.345, 10.048, 12.083], [10.377, 8.817, 11.84], [8.523, 3.712, 10.064], [7.96, 3.932, 8.563], [3.571, 0.845, 5.42], [2.392, 4.998, 7.682], [3.314, 9.506, 13.794], [6.06, 6.923, 9.722], [8.858, 6.108, 12.182], [2.43, 1.911, 5.937], [5.55, 1.182, 12.495], [4.675, 3.206, 10.465], [2.694, 0.953, 9.81], [4.439, 0.126, 7.78], [2.048, 1.976, 10.936], [9.932, 1.533, 7.436], [9.676, 3.389, 11.162], [8.508, 0.768, 11.492], [4.734, 6.804, 11.891], [4.771, 2.489, 8.958], [2.863, 9.963, 12.288], [5.23, 4.689, 10.411], [3.667, 1.329, 8.582], [3.085, 6.528, 9.812], [2.744, 3.464, 5.508], [8.448, 7.494, 6.734], [9.756, 7.493, 12.522], [4.427, 0.201, 11.885], [3.612, 7.319, 6.465], [3.173, 8.778, 11.129], [7.721, 10.218, 5.996], [0.664, 5.128, 5.816], [2.115, 6.365, 8.513], [6.062, 6.389, 8.203], [9.013, 2.195, 12.09], [2.249, 4.91, 6.057], [8.604, 1.15, 8.29], [9.87, 1.815, 5.832], [3.135, 3.189, 10.987], [10.545, 8.584, 10.24], [8.888, 6.54, 10.432], [9.361, 3.34, 5.495], [0.924, 1.578, 5.367], [7.606, 2.42, 8.105], [9.434, 7.773, 8.012], [8.337, 8.736, 5.694], [9.941, 7.27, 9.472], [4.711, 6.505, 7.343], [5.628, 2.51, 11.549], [7.852, 10.403, 7.609], [7.007, 0.494, 12.049], [9.651, 4.77, 6.238], [9.295, 4.494, 7.811], [0.638, 6.257, 9.101], [6.132, 10.405, 5.651], [3.072, 6.178, 5.408], [2.053, 0.981, 12.207], [4.128, 8.732, 5.878], [7.008, 7.414, 7.428], [8.808, 6.131, 5.904], [6.715, 4.896, 8.193], [2.352, 7.602, 7.474], [5.385, 1.507, 14.035], [8.712, 0.802, 5.253], [1.231, 9.215, 12.598], [2.51, 1.845, 7.564], [8.722, 0.797, 9.869], [7.178, 5.773, 11.961], [0.604, 2.712, 10.679], [9.171, 1.718, 23.33], [3.924, 7.095, 19.186], [9.023, 10.43, 19.207], [10.265, 8.394, 15.181], [2.579, 8.914, 19.248], [9.14, 3.469, 21.375], [5.781, 9.372, 15.556], [2.2, 3.813, 18.185], [1.486, 8.704, 23.403], [5.087, 8.729, 19.805], [7.83, 5.302, 19.091], [7.684, 7.441, 16.487], [5.295, 5.206, 21.859], [9.174, 8.71, 23.339], [9.138, 10.457, 21.383], [7.746, 0.107, 17.501], [6.415, 3.459, 21.563], [3.925, 1.71, 23.342], [9.143, 6.968, 21.374], [5.134, 1.683, 19.784], [1.17, 6.962, 21.574], [3.882, 3.303, 19.135], [4.895, 2.865, 17.519], [10.362, 5.228, 19.664], [3.926, 8.701, 23.33], [7.884, 6.959, 22.956], [2.663, 1.447, 19.017], [10.55, 5.214, 21.861], [0.562, 5.622, 15.801], [5.06, 7.333, 17.621], [7.879, 3.464, 22.956], [3.891, 6.94, 21.382], [8.849, 6.974, 19.328], [3.906, 10.394, 19.369], [10.551, 8.709, 21.872], [3.885, 10.463, 21.385], [3.886, 3.45, 21.376], [3.924, 5.197, 23.336], [10.551, 1.712, 21.868], [1.484, 1.712, 23.398], [1.481, 5.212, 23.394], [7.882, 10.461, 22.964], [6.434, 8.794, 17.319], [10.213, 3.462, 17.618], [1.163, 3.462, 21.577], [2.635, 10.457, 22.973], [6.735, 8.707, 23.387], [1.164, 10.459, 21.59], [8.828, 3.478, 19.162], [0.825, 5.238, 17.82], [6.73, 5.21, 23.385], [2.289, 9.064, 16.431], [9.171, 5.218, 23.326], [9.322, 6.794, 15.587], [6.488, 1.632, 18.114], [5.065, 10.51, 17.733], [10.317, 1.74, 19.67], [2.634, 6.954, 22.966], [1.117, 8.596, 17.945], [2.198, 6.671, 18.177], [5.294, 1.711, 21.865], [7.795, 8.643, 19.087], [6.732, 1.717, 23.388], [7.808, 1.651, 19.626], [10.585, 10.458, 17.786], [5.302, 8.705, 21.863], [1.061, 1.919, 17.916], [6.41, 10.46, 21.579], [10.31, 8.716, 19.737], [2.635, 3.458, 22.964], [6.416, 6.956, 21.565], [4.617, 5.182, 19.572], [2.227, 6.59, 12.45], [6.58, 8.473, 13.636], [7.626, 3.122, 17.535], [1.757, 1.655, 16.091], [7.496, 3.465, 14.306], [9.812, 4.722, 12.038], [10.097, 7.047, 17.689], [9.551, 0.247, 15.375], [8.628, 5.922, 13.918], [3.87, 0.37, 15.613], [5.742, 9.479, 9.983], [6.132, 5.124, 16.854], [1.91, 7.705, 14.475], [1.244, 3.435, 14.398]]}, "run_times": ["melt and quench of 2 cells with the learned potential PET-MAD, 64 runs (158 atoms): 2,806 to 4,915 s each on 4 vCPUs (AMD EPYC, Intel Xeon).", "r²SCAN relaxation, 125 runs (158 atoms): 82 to 870 s each on 16 vCPUs (AMD EPYC, Intel Xeon).", "HSE06 single point, 4 runs (158 atoms): 416 to 994 s each on 16 vCPUs (AMD EPYC, Intel Xeon)."]}